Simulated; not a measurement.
{"fragment": "CCF2", "formula": "C2F2", "face": "Ir(100)", "about": "Part of a network of reactions for the thermal atomic layer deposition of Ir on itself. The slab was cut from the crystal at rev-vdW-DF2's lattice (a = 3.859 Å), and is 7.7 Å thick, with its lowest 60% of atoms held. In rev-vdW-DF2 its surface energy is 22% above that of the lowest face that was tried, (111). In rev-vdW-DF2's tests of this slab with Cl, CO and an adatom, a finer k-mesh than the energies' moved an energy of adsorption by up to 0.009 eV (0.5%), a wider cell (where the site was the same) by 0.02 eV (0.9%), and more held layers by 0.06 eV (3.3%), where the percentages are of those energies' mean size. This face is as it was cut. A real clean Ir(100) takes on a denser, nearly hexagonal top layer, which many adsorbates undo, and which wasn't calculated.", "method": "Plane-wave PAW DFT. rev-vdW-DF2 made the structures and vibrations, from starts that learned potentials proposed, and r²SCAN+rVV10, optB88-vdW and RPBE are single points on those structures. optB88-vdW is close kin to rev-vdW-DF2, so their agreement shows little, and RPBE has no dispersion, so it binds large fragments too weakly. A star marks what is adsorbed. Each fragment is alone in its cell on a clean face, where a film that grows is crowded and rough. Energies are electronic, with no zero-point energy unless they say so. The slab is Ir80, with its lowest 48 atoms held, in a cell of 1.19 nm² by 25 Å, with a dipole correction. Its k-mesh is 2×2 shifted for structures and 3×3 shifted for energies, which are extrapolated from a Gaussian smearing of 0.2 eV. Each energy had a search for lower electronic states. rev-vdW-DF2's also tested for a magnet, and the other methods have spin only where it found one. Free molecules and solids were relaxed in rev-vdW-DF2 too, in cells and meshes of their own, and each method has one cutoff for them and the slab. Atoms count as bonded within 1.22 times the sum of their covalent radii plus 0.1 Å, and hollows of different stacking aren't told apart. Wavenumbers are with the slab held still, so by the reduced mass the stretch of a bond to one of its atoms is too low, by up to about half where that atom is much the lighter.", "search": "The learned potential PET-MAD relaxed 112 starts, which were made by docking it at random sites. It then tried 64 changes to the lowest. Another learned potential relaxed 144 more starts. DFT relaxed 3 of the proposed structures.", "known_errors": ["Against 9 binding energies of H, O and small molecules on Ru, Rh and Ir, derived from measurements, the mean absolute error was 0.33 eV (29% of the mean size) in rev-vdW-DF2, 0.49 (43%) in r²SCAN+rVV10, 0.33 (29%) in optB88-vdW and 0.29 (25%) in RPBE. In rev-vdW-DF2, all of them were too strong. RPBE's error is mostly that of NH₃ and two alkanes, which it binds too weakly or not at all. In rev-vdW-DF2, 7 differences between them of over 0.2 eV (0.61 on average) were 25% off, and 100% had the right sign. So rev-vdW-DF2 missed our pass mark (0.2 eV and 25%, with differences under 50% off and 85% right in sign). Trends between faces are barely tested. No measured case had a halogen, a precursor or a large ligand, or was on Mo or a compound.", "A random 75 early fragments were searched again, about three times as hard and from another seed. In rev-vdW-DF2 that found a state over 0.1 eV lower (3% of a mean formation energy) in 6 of them, by at most 0.8 eV. The larger ones among them had had about 50 to 65 starts on PET-MAD, where later ones have 112."], "first_starts_that_became_something_else_on_PET-MAD": {"CF2* + C*": 3}, "formation_energy_eV": {"reaction": "2 CH4(g) + 2 HF(g) → CCF2* + 5 H2(g)", "rev-vdW-DF2": 2.86, "r²SCAN+rVV10": 2.97, "optB88-vdW": 2.92, "RPBE": 3.87, "range": "1.01 eV, 32% of their mean size (0.11 eV without RPBE)", "signs": "agree"}, "in_rev-vdW-DF2": {"bonded": "C to 4 Ir; C to 1 Ir", "bonds_to_the_slab_Å": {"C1–Ir(s)": [2.15, 2.16, 2.17, 2.17], "C2–Ir(s)": [2.17]}, "own_bonds_Å": {"C1–C2": 1.44, "C2–F3": 1.35, "C2–F4": 1.35}, "bader_charge_e": -0.54, "bader_charges_e": {"C1": -0.41, "C2": 1.12, "F3": -0.62, "F4": -0.62}, "work_function_eV": {"clean": 5.81, "with_it": 5.91}, "d_band_centre_of_the_bonded_atoms_when_clean_eV": -2.02, "largest_move_of_a_slab_atom_Å": 0.12, "wavenumbers_cm-1": "79 119 139 227 260 419 508 556 579 845 1083 1274", "structure_Å": "C1 0.00 0.00 1.04; C2 -0.71 0.71 2.07; F3 -1.62 0.09 2.85; F4 -0.09 1.63 2.84; Ir(s) 1.36 -1.36 0.06; Ir(s) 1.38 1.34 0.03; Ir(s) -1.34 -1.38 0.03; Ir(s) -1.38 1.38 0.12"}, "run_times": ["a search for a fragment's poses with the learned potential PET-MAD (84 atoms): 697 s on 16 vCPUs (Intel Xeon).", "relaxations with a learned potential, and not DFT (84 atoms): 10 s on one shared H100.", "rev-vdW-DF2 relaxation of a slab, 4 runs (80 to 84 atoms): 58 to 210 s each on 16 vCPUs (AMD EPYC, Intel Xeon).", "rev-vdW-DF2 single point on a slab, with a search for lower electronic states, 3 runs (80 to 84 atoms): 29 to 653 s each on 16 vCPUs (AMD EPYC, Intel Xeon).", "r²SCAN+rVV10 single point on a slab, with a search for lower electronic states, 2 runs (80 to 84 atoms): 193 to 234 s each on 16 vCPUs (AMD EPYC).", "optB88-vdW single point on a slab, with a search for lower electronic states, 2 runs (80 to 84 atoms): 49 to 83 s each on 16 vCPUs (AMD EPYC).", "RPBE single point on a slab, with a search for lower electronic states, 2 runs (80 to 84 atoms): 56 to 89 s each on 16 vCPUs (AMD EPYC).", "rev-vdW-DF2 force constants of an adsorbate by finite differences in the DFT code (84 atoms): 479 s on 16 vCPUs (AMD EPYC)."]}